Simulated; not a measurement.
{"material": "KTaO₃/CaZr₀.₇₅Hf₀.₂₅O₃ on Ba₀.₅Pb₀.₅SnO₃(001)", "family": "junctions of perovskite oxides", "design": {"substrate": "Ba0.5Pb0.5SnO3", "face": "001", "first": "KTaO3", "second": "CaZr0.75Hf0.25O3"}, "junction": "KTaO₃/CaZr₀.₇₅Hf₀.₂₅O₃ on Ba₀.₅Pb₀.₅SnO₃(001)", "structure": "perovskite", "substrate": "Ba₀.₅Pb₀.₅SnO₃", "face": "(001)", "method": {"program": "dft", "version": "0.2.0 for most permittivities and relaxations of superlattices", "settings": "PAW at 520 eV. Each layer is relaxed in r²SCAN as a strained bulk crystal. Its band edges are those of a dielectric-dependent hybrid, which is PBE0 with its share of exact exchange set once to the inverse of the layer's electronic permittivity in r²SCAN. r²SCAN adds the shifts from a finer k-mesh and from spin–orbit coupling. The potentials at the atoms of an r²SCAN superlattice line up the two layers, whose middles are held while the interfaces relax, and the barriers are the mean of its two interfaces'."}, "check_against_measurements": {"summary": "The barrier for holes was compared with five measured junctions (Schafranek et al., 2011; Treske et al., 2015; Baniecki et al., 2017; Kim et al., 2019; Hoffmann et al., 2026), which are too few for a verdict. Two of the five are photoemission values that their authors think 0.3 and 0.4 eV too small, and two more junctions were left out since laboratories disagree. Its mean error was 0.58 eV in a value, more than the measured values' mean size of 0.34 eV, and 0.43 eV in a change between two junctions, which beats predicting no change (0.73 eV) only through one of the five. Two barriers calculated as 1.1 eV were measured as 0.16 and 0.30 eV, and one calculated as −0.54 eV as 0.15 eV. HSE06, which hadn't been chosen beforehand, did better on the same five, with 0.37 eV in a value and 0.16 eV in a change. The barrier for electrons did worse than predicting no change, with a mean error of 1.2 eV on six junctions, whose values were derived from valence offsets and gaps, or from tunnelling fits that their authors call underestimates (Kim et al., 2017 and 2019; Cho et al., 2021). Alloys and the gaps are unchecked.", "properties": {"barrier for holes": {"bar": "missed, with too few cases, an error in a change of 0.43 eV, against a bar of 0.35 and 0.73 for predicting no change, and an error in a value of 0.58 eV, against a bar of 0.17", "least_change_taken_as_resolved": "0.75 eV"}}, "failed": {"barrier for electrons": "an error in a change of 0.83 eV, against a bar of 0.13 and 0.27 for predicting no change"}}, "warnings": "An alloy is one small ordered cell, the interfaces are undoped, and the atoms don't vibrate. Whether a layer could be grown, or would relax its strain, separate or take another structure, is untested. Each bulk layer keeps a centre of inversion, so a ferroelectric is calculated unpolarised. The superlattice's free planes can polarise. In five junctions with a titanate, barring their moves in the plane changed the r²SCAN line-up by up to 0.05 eV. Relaxed in the DFT code's r²SCAN, eleven alloys' lattice constants lay from 0.1% below to 0.8% above the interpolated ones, so an alloy's strains can be out by that much. Two B cations in equal amounts are in rock-salt order, whose gap may be far from a random alloy's. The layers share an AO plane at one interface and a BO₂ plane at the other, and the barriers are the mean of the two. Those planes leave no charge even where the cations' valences differ, so any electron gas is left out.", "definitions": "The barrier for electrons is the second layer's conduction edge less the first's, and that for holes is the first's valence edge less the second's. Of the four methods, the last is the result, and the only one that the check against measurements speaks of. The substrate only sets the lattice in the plane. Strain is positive under tension, against a lattice that in an alloy is interpolated linearly between calculated ones.", "barriers_from_the_first_layer_into_the_second_eV": {"r²SCAN": {"electrons": 1.722, "holes": 0.257}, "HSE06": {"electrons": 1.807, "holes": 0.303}, "dielectric-dependent hybrid": {"electrons": 1.911, "holes": 0.515}, "that hybrid with spin–orbit coupling": {"electrons": 2.041, "holes": 0.502}}, "calculated_alignment": "straddling (type I)", "layers": [{"material": "KTaO₃", "is_an_ordered_model_of_an_alloy": false, "strains_along_the_cell_vectors_in_the_plane_percent": [2.8, 2.8], "principal_strains_in_the_plane_percent": [2.8, 2.8], "strain_along_the_growth_percent": -0.93, "mean_bonds_A": {"Ta–O": 2.026}, "mean_B_O_B_angles_degrees": {"in the plane": 180.0, "across the plane": 180.0}, "electronic_permittivity_r2scan": 5.0, "share_of_exact_exchange": 0.2, "orbitals_of_the_edges_r2scan": {"valence": {"O 2p": 1.0}, "conduction": {"Ta 5d": 1.0}}, "gap_eV": {"r²SCAN": 2.423, "HSE06": 3.362, "dielectric-dependent hybrid": 3.673, "that hybrid with spin–orbit coupling": 3.54}, "structure_before_relaxing_A": {"symbols": ["O", "O", "O", "O", "O", "O", "O", "O", "O", "O", "O", "O", "Ta", "Ta", "Ta", "Ta", "K", "K", "K", "K"], "cell": [[5.801, 0.0, 0.0], [0.0, 5.801, 0.0], [0.0, 0.0, 7.848871]], "positions": [[1.305225, 1.595275, -0.196232], [4.205725, 1.305225, 0.196232], [1.595275, 4.495775, -0.196232], [4.495775, 4.205725, 0.196232], [0.290035, 0.0, 1.962218], [2.610465, 2.9005, 1.962218], [1.305225, 1.595275, 4.120667], [4.205725, 1.305225, 3.728204], [1.595275, 4.495775, 4.120667], [4.495775, 4.205725, 3.728204], [-0.290035, 0.0, 5.886653], [3.190535, 2.9005, 5.886653], [0.0, 0.0, 0.0], [2.9005, 2.9005, 0.0], [0.0, 0.0, 3.924436], [2.9005, 2.9005, 3.924436], [2.9005, 0.0, 1.962218], [0.0, 2.9005, 1.962218], [2.9005, 0.0, 5.886653], [0.0, 2.9005, 5.886653]]}, "structure_after_relaxing_A": {"symbols": ["O", "O", "O", "O", "O", "O", "O", "O", "O", "O", "O", "O", "Ta", "Ta", "Ta", "Ta", "K", "K", "K", "K"], "cell": [[5.801, 0.0, 0.0], [0.0, 5.801, 0.0], [0.0, 0.0, 7.906179]], "positions": [[1.450395, 1.450106, 7.906386], [4.350895, 1.450394, -0.000207], [1.450105, 4.350606, 7.906386], [4.350605, 4.350894, -0.000207], [-0.00011, 0.000104, 1.976545], [2.90061, 2.900604, 1.976545], [1.450395, 1.450106, 3.952883], [4.350895, 1.450394, 3.953296], [1.450105, 4.350606, 3.952883], [4.350605, 4.350894, 3.953296], [5.80111, -0.000104, 5.929634], [2.90039, 2.900396, 5.929634], [0.0, -0.0, -0.0], [2.9005, 2.9005, -0.0], [0.0, -0.0, 3.953089], [2.9005, 2.9005, 3.953089], [2.900717, 0.000289, 1.976545], [-0.000217, 2.900789, 1.976545], [2.900283, -0.000289, 5.929634], [0.000217, 2.900211, 5.929634]]}}, {"material": "CaZr₀.₇₅Hf₀.₂₅O₃", "is_an_ordered_model_of_an_alloy": true, "strains_along_the_cell_vectors_in_the_plane_percent": [2.42, 2.42], "principal_strains_in_the_plane_percent": [2.42, 2.42], "strain_along_the_growth_percent": -1.35, "mean_bonds_A": {"Zr–O": 2.118, "Hf–O": 2.104}, "mean_B_O_B_angles_degrees": {"in the plane": 148.8, "across the plane": 143.0}, "electronic_permittivity_r2scan": 4.22, "share_of_exact_exchange": 0.237, "orbitals_of_the_edges_r2scan": {"valence": {"O 2p": 0.99, "Zr 4p": 0.006}, "conduction": {"O 2p": 0.025, "Zr 4d": 0.881, "Hf 5d": 0.088}}, "gap_eV": {"r²SCAN": 4.402, "HSE06": 5.472, "dielectric-dependent hybrid": 6.099, "that hybrid with spin–orbit coupling": 6.083}, "structure_before_relaxing_A": {"symbols": ["O", "O", "O", "O", "O", "O", "O", "O", "O", "O", "O", "O", "Zr", "Zr", "Zr", "Hf", "Ca", "Ca", "Ca", "Ca"], "cell": [[5.801, 0.0, 0.0], [0.0, 5.801, 0.0], [0.0, 0.0, 7.895956]], "positions": [[1.305225, 1.595275, -0.197402], [4.205725, 1.305225, 0.197402], [1.595275, 4.495775, -0.197402], [4.495775, 4.205725, 0.197402], [0.290046, 0.0, 1.973989], [2.610454, 2.9005, 1.973989], [1.305225, 1.595275, 4.14538], [4.205725, 1.305225, 3.750577], [1.595275, 4.495775, 4.14538], [4.495775, 4.205725, 3.750577], [-0.290046, 0.0, 5.921967], [3.190546, 2.9005, 5.921967], [0.0, 0.0, 0.0], [2.9005, 2.9005, 0.0], [0.0, 0.0, 3.947978], [2.9005, 2.9005, 3.947978], [2.9005, 0.0, 1.973989], [0.0, 2.9005, 1.973989], [2.9005, 0.0, 5.921967], [0.0, 2.9005, 5.921967]]}, "structure_after_relaxing_A": {"symbols": ["O", "O", "O", "O", "O", "O", "O", "O", "O", "O", "O", "O", "Zr", "Zr", "Zr", "Hf", "Ca", "Ca", "Ca", "Ca"], "cell": [[5.801, 0.0, 0.0], [-0.0, 5.801, 0.0], [0.001662, 0.008012, 7.901691]], "positions": [[1.180289, 1.730872, 7.465841], [4.080062, 1.178254, 0.433826], [1.7226, 4.630757, 7.467866], [4.622374, 4.07814, 0.43585], [0.622735, 0.23649, 1.97664], [2.28445, 3.131774, 1.983636], [1.200197, 1.719801, 4.382384], [4.085361, 1.199554, 3.520097], [1.717301, 4.609457, 4.381594], [4.602465, 4.08921, 3.519307], [5.179927, -0.228478, 5.925051], [3.518212, 2.677237, 5.918055], [0.0, -0.0, -0.0], [2.9005, 2.9005, -0.0], [0.000831, 0.004006, 3.950846], [2.901331, 2.904506, 3.950846], [2.960197, -0.255509, 1.981831], [-0.058826, 2.647612, 1.979977], [2.842465, 0.26352, 5.91986], [0.060488, 3.161399, 5.921714]]}}], "superlattice": {"thicknesses_A": {"CaZr₀.₇₅Hf₀.₂₅O₃": 21.7, "KTaO₃": 25.7}, "atoms_held": [1, 3, 6, 8, 11, 14, 17, 20, 23, 26, 29, 31, 34, 36, 39, 42, 45, 48, 51, 53, 56, 59, 63, 66, 70, 73, 76, 79, 82, 85, 89, 92, 95, 98, 102, 105, 108, 111, 115, 118], "structure_before_relaxing_A": {"symbols": ["O", "O", "O", "O", "O", "O", "O", "O", "O", "O", "O", "O", "O", "O", "O", "O", "O", "O", "O", "O", "O", "O", "O", "O", "O", "O", "O", "O", "O", "O", "O", "O", "O", "Zr", "Zr", "Zr", "Zr", "Zr", "Zr", "Zr", "Zr", "Hf", "Hf", "Hf", "Ca", "Ca", "Ca", "Ca", "Ca", "Ca", "Ca", "Ca", "Ca", "Ca", "Ca", "O", "O", "O", "O", "O", "O", "O", "O", "O", "O", "O", "O", "O", "O", "O", "O", "O", "O", "O", "O", "O", "O", "O", "O", "O", "O", "O", "O", "O", "O", "O", "O", "O", "O", "O", "O", "O", "O", "O", "Ta", "Ta", "Ta", "Ta", "Ta", "Ta", "Ta", "Ta", "Ta", "Ta", "Ta", "Ta", "Ta", "K", "K", "K", "K", "K", "K", "K", "K", "K", "K", "K", "K", "K"], "cell": [[5.801, 0.0, 0.0], [-0.0, 5.801, 0.0], [0.00457, 0.022033, 47.424732]], "positions": [[1.183197, 1.744893, 46.988882], [1.180289, 1.730872, 7.465841], [1.181951, 1.738884, 15.367532], [4.081724, 1.186266, 8.335517], [4.083386, 1.194278, 16.237208], [1.725508, 4.644778, 46.990907], [1.7226, 4.630757, 7.467866], [1.724262, 4.638769, 15.369557], [4.624036, 4.086152, 8.337541], [4.625698, 4.094164, 16.239232], [0.622735, 0.23649, 1.97664], [0.624397, 0.244502, 9.878331], [0.626059, 0.252514, 17.780022], [2.28445, 3.131774, 1.983636], [2.286112, 3.139786, 9.885327], [2.287774, 3.147798, 17.787018], [1.200197, 1.719801, 4.382384], [1.201859, 1.727813, 12.284075], [1.203521, 1.735825, 20.185766], [4.085361, 1.199554, 3.520097], [4.087023, 1.207566, 11.421788], [4.088685, 1.215578, 19.323479], [1.717301, 4.609457, 4.381594], [1.718963, 4.617469, 12.283285], [1.720625, 4.625481, 20.184976], [4.602465, 4.08921, 3.519307], [4.604127, 4.097222, 11.420998], [4.605789, 4.105234, 19.322689], [5.179927, 5.572522, 5.925051], [5.181589, 5.580534, 13.826742], [3.518212, 2.677237, 5.918055], [3.519874, 2.685249, 13.819746], [3.521536, 2.693261, 21.721437], [-0.0, 0.0, -0.0], [0.001662, 0.008012, 7.901691], [0.003324, 0.016024, 15.803382], [2.902162, 2.908512, 7.901691], [2.903824, 2.916524, 15.803382], [0.000831, 0.004006, 3.950846], [0.002493, 0.012018, 11.852537], [0.004155, 0.02003, 19.754228], [2.901331, 2.904506, 3.950846], [2.902993, 2.912518, 11.852537], [2.904655, 2.92053, 19.754228], [2.960197, 5.545491, 1.981831], [2.961859, 5.553503, 9.883522], [2.963521, 5.561515, 17.785213], [5.742174, 2.647612, 1.979977], [5.743836, 2.655624, 9.881668], [5.745498, 2.663636, 17.783359], [2.842465, 0.26352, 5.91986], [2.844127, 0.271532, 13.821551], [0.060488, 3.161399, 5.921714], [0.06215, 3.169411, 13.823405], [0.063812, 3.177423, 21.725096], [1.454966, 1.472139, 23.706402], [1.454966, 1.472139, 31.612581], [1.454966, 1.472139, 39.51876], [4.355466, 1.472427, 23.705988], [4.355466, 1.472427, 31.612167], [4.355466, 1.472427, 39.518346], [4.355466, 1.472427, 47.424525], [1.454676, 4.372639, 23.706402], [1.454676, 4.372639, 31.612581], [1.454676, 4.372639, 39.51876], [4.355176, 4.372927, 23.705988], [4.355176, 4.372927, 31.612167], [4.355176, 4.372927, 39.518346], [4.355176, 4.372927, 47.424525], [0.00446, 0.022137, 25.68274], [0.00446, 0.022137, 33.588919], [0.00446, 0.022137, 41.495098], [2.90518, 2.922637, 25.68274], [2.90518, 2.922637, 33.588919], [2.90518, 2.922637, 41.495098], [1.454966, 1.472139, 27.659078], [1.454966, 1.472139, 35.565257], [1.454966, 1.472139, 43.471436], [4.355466, 1.472427, 27.659491], [4.355466, 1.472427, 35.56567], [4.355466, 1.472427, 43.471849], [1.454676, 4.372639, 27.659078], [1.454676, 4.372639, 35.565257], [1.454676, 4.372639, 43.471436], [4.355176, 4.372927, 27.659491], [4.355176, 4.372927, 35.56567], [4.355176, 4.372927, 43.471849], [0.004681, 0.021929, 21.72965], [0.004681, 0.021929, 29.635829], [0.004681, 0.021929, 37.542008], [0.004681, 0.021929, 45.448187], [2.90496, 2.922429, 29.635829], [2.90496, 2.922429, 37.542008], [2.90496, 2.922429, 45.448187], [0.00457, 0.022033, 23.706195], [0.00457, 0.022033, 31.612374], [0.00457, 0.022033, 39.518553], [2.90507, 2.922533, 23.706195], [2.90507, 2.922533, 31.612374], [2.905071, 2.922533, 39.518553], [2.9005, 2.9005, 0.0], [0.00457, 0.022033, 27.659284], [0.00457, 0.022033, 35.565463], [0.00457, 0.022033, 43.471642], [2.90507, 2.922533, 27.659284], [2.90507, 2.922533, 35.565463], [2.90507, 2.922533, 43.471642], [2.905288, 0.022322, 25.68274], [2.905288, 0.022322, 33.588919], [2.905288, 0.022322, 41.495098], [0.004353, 2.922822, 25.68274], [0.004353, 2.922822, 33.588919], [0.004353, 2.922822, 41.495098], [2.904854, 0.021744, 21.72965], [2.904853, 0.021744, 29.635829], [2.904853, 0.021744, 37.542008], [2.904853, 0.021744, 45.448187], [0.004787, 2.922244, 29.635829], [0.004787, 2.922244, 37.542008], [0.004787, 2.922244, 45.448187]]}, "structure_after_relaxing_A": {"symbols": ["O", "O", "O", "O", "O", "O", "O", "O", "O", "O", "O", "O", "O", "O", "O", "O", "O", "O", "O", "O", "O", "O", "O", "O", "O", "O", "O", "O", "O", "O", "O", "O", "O", "Zr", "Zr", "Zr", "Zr", "Zr", "Zr", "Zr", "Zr", "Hf", "Hf", "Hf", "Ca", "Ca", "Ca", "Ca", "Ca", "Ca", "Ca", "Ca", "Ca", "Ca", "Ca", "O", "O", "O", "O", "O", "O", "O", "O", "O", "O", "O", "O", "O", "O", "O", "O", "O", "O", "O", "O", "O", "O", "O", "O", "O", "O", "O", "O", "O", "O", "O", "O", "O", "O", "O", "O", "O", "O", "O", "Ta", "Ta", "Ta", "Ta", "Ta", "Ta", "Ta", "Ta", "Ta", "Ta", "Ta", "Ta", "Ta", "K", "K", "K", "K", "K", "K", "K", "K", "K", "K", "K", "K", "K"], "cell": [[5.801, 0.0, 0.0], [0.0, 5.801, 0.0], [0.00457, 0.022033, 47.424732]], "positions": [[1.351258, 1.696532, 47.326237], [1.180289, 1.730872, 7.465841], [1.183886, 1.727901, 15.336111], [4.081724, 1.186266, 8.335517], [4.059156, 1.185418, 16.223623], [1.643834, 4.523774, 47.339158], [1.7226, 4.630757, 7.467866], [1.706602, 4.635492, 15.379115], [4.624036, 4.086152, 8.337541], [4.607383, 4.108176, 16.280449], [0.527921, 0.225083, 1.993961], [0.624397, 0.244502, 9.878331], [0.598657, 0.302555, 17.78159], [2.400886, 3.069459, 1.969305], [2.286112, 3.139786, 9.885327], [2.28433, 3.109652, 17.772522], [1.198202, 1.705179, 4.37302], [1.201859, 1.727813, 12.284075], [1.038321, 1.850793, 20.140042], [4.037385, 1.137465, 3.5365], [4.087023, 1.207566, 11.421788], [4.054758, 1.273503, 19.334095], [1.72636, 4.593195, 4.343085], [1.718963, 4.617469, 12.283285], [1.572178, 4.573507, 19.987099], [4.648352, 4.025255, 3.537435], [4.604127, 4.097222, 11.420998], [4.500341, 4.171467, 19.46582], [5.170199, 5.557358, 5.93036], [5.181589, 5.580534, 13.826742], [3.526813, 2.663527, 5.91924], [3.519874, 2.685249, 13.819746], [3.276729, 2.884122, 21.805087], [0.020593, -0.05734, 0.011689], [0.001662, 0.008012, 7.901691], [-0.013353, 0.037489, 15.802031], [2.902162, 2.908512, 7.901691], [2.893457, 2.915846, 15.798641], [-0.030103, -0.002987, 3.96258], [0.002493, 0.012018, 11.852537], [0.000306, 0.064177, 19.731078], [2.923003, 2.892269, 3.966344], [2.902993, 2.912518, 11.852537], [2.799045, 2.902951, 19.741532], [2.88412, 5.562224, 1.927978], [2.961859, 5.553503, 9.883522], [2.936542, 5.558482, 17.803538], [5.763279, 2.660193, 1.920101], [5.743836, 2.655624, 9.881668], [5.706471, 2.721674, 17.87811], [2.831787, 0.258033, 5.904625], [2.844127, 0.271532, 13.821551], [0.065823, 3.155836, 5.90967], [0.06215, 3.169411, 13.823405], [-0.052192, 3.256709, 21.692046], [1.408156, 1.472174, 23.596564], [1.454966, 1.472139, 31.612581], [1.433373, 1.451633, 39.511521], [4.401147, 1.478043, 23.808469], [4.355466, 1.472427, 31.612167], [4.331861, 1.511012, 39.521495], [4.180528, 1.454101, 47.786318], [1.45332, 4.285406, 23.573697], [1.454676, 4.372639, 31.612581], [1.433508, 4.409353, 39.51281], [4.331681, 4.356076, 23.838119], [4.355176, 4.372927, 31.612167], [4.33171, 4.350216, 39.519935], [4.424977, 4.255459, 47.793551], [0.087899, -0.036215, 25.695407], [0.00446, 0.022137, 33.588919], [-0.024913, 0.037245, 41.482621], [2.851439, 2.867153, 25.694504], [2.90518, 2.922637, 33.588919], [2.846058, 2.938188, 41.489417], [1.43261, 1.449299, 27.686893], [1.454966, 1.472139, 35.565257], [1.445308, 1.466919, 43.491821], [4.397556, 1.444386, 27.64247], [4.355466, 1.472427, 35.56567], [4.340271, 1.533629, 43.417459], [1.493995, 4.350828, 27.686214], [1.454676, 4.372639, 35.565257], [1.443483, 4.422532, 43.493323], [4.329406, 4.347458, 27.644537], [4.355176, 4.372927, 35.56567], [4.336219, 4.361905, 43.41748], [-0.224205, -0.162472, 21.844689], [-0.000313, -0.006008, 29.636339], [0.004681, 0.021929, 37.542008], [-0.14006, 0.050511, 45.381122], [2.919462, 2.893997, 29.63648], [2.90496, 2.922429, 37.542008], [3.016498, 2.946555, 45.468243], [-0.012547, 0.203304, 23.725876], [0.00457, 0.022033, 31.612374], [0.16947, 0.030425, 39.520607], [2.93666, 3.078999, 23.710084], [2.90507, 2.922533, 31.612374], [3.065768, 2.931019, 39.519629], [2.835745, 2.86764, 0.018473], [0.018462, 0.184494, 27.666108], [0.00457, 0.022033, 35.565463], [0.171416, 0.045831, 43.464001], [2.907708, 3.085425, 27.661627], [2.90507, 2.922533, 35.565463], [3.079648, 2.946363, 43.454222], [2.903346, 0.111179, 25.709743], [2.905288, 0.022322, 33.588919], [2.998607, 0.038402, 41.482068], [0.025126, 3.017595, 25.716468], [0.004353, 2.922822, 33.588919], [0.10035, 2.938722, 41.484334], [2.894353, 0.123409, 21.762619], [2.912259, 0.06555, 29.655309], [2.904853, 0.021744, 37.542008], [2.957767, 0.0509, 45.403537], [0.005333, 2.966252, 29.655238], [0.004787, 2.922244, 37.542008], [0.044643, 2.952619, 45.391494]]}}, "run_times": ["r²SCAN relaxation of a strained layer in the DFT code, 4 runs (20 atoms): 35 to 126 s each on 16 vCPUs (AMD EPYC, Intel Xeon).", "r²SCAN bands and permittivity of a strained layer in the DFT code, 2 runs (20 atoms): 44 to 155 s each on 16 vCPUs (AMD EPYC, Intel Xeon).", "r²SCAN, HSE06, dielectric-dependent hybrid and spin–orbit levels of a strained layer in the DFT code, 2 runs (20 atoms): 92 to 343 s each on 16 vCPUs (AMD EPYC, Intel Xeon).", "r²SCAN relaxation of the superlattice (120 atoms): 198 s on 16 vCPUs (AMD EPYC)."]}